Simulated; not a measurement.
{"formula": "Sr2Mg4Au3Zn", "space_group": "P-4m2", "property": "Mössbauer parameters", "of": {"nucleus": "197Au"}, "method": {"name": "r²SCAN", "program": "dft", "known_error": "Those of linear gold(I) were 11 to 38% too small, and those of square-planar gold(III) up to 1.9 mm/s off, most of all where the measured one is near zero."}, "notes": ["Spin–orbit coupling is left out, which can move the gradients at and beside Au. In our tests it moved some heavy elements' by next to nothing, and Bi's in Bi₂Se₃ by over half.", "The line was fitted to shifts from −1.47 to +2.45 mm/s, so one outside that range may be further off."], "structure": {"cell": {"a": 4.697, "c": 10.844}, "sites": [["Sr", "2g", 0, 0.5, 0.2623], ["Mg", "1a", 0, 0, 0], ["Mg", "1b", 0.5, 0.5, 0], ["Mg", "2g", 0, 0.5, 0.6206], ["Au", "1c", 0.5, 0.5, 0.5], ["Au", "2g", 0, 0.5, 0.8671], ["Zn", "1d", 0, 0, 0.5]], "relaxed_in": "r²SCAN", "starting_structure": "a calculated one from the Alexandria database"}, "values": {"sites": {"Au1": {"isomer_shift_mm_per_s": null, "quadrupole_splitting_mm_per_s": 1.44, "Vzz_1e21_V_per_m2": 13.6, "asymmetry": 0, "Vzz_axis": "along c"}, "Au2": {"isomer_shift_mm_per_s": null, "quadrupole_splitting_mm_per_s": -0.53, "Vzz_1e21_V_per_m2": -4.97, "asymmetry": 0.27, "Vzz_axis": "along c (towards a neighbouring Mg)"}}}, "ground_state": {"method": "r²SCAN", "program": "dft", "energy_above_hull_meV_per_atom": 67, "magnetic_order": "none"}, "notes_on_the_results": {"notes": ["The parameters are for atoms at rest. Velocities are for the γ ray of 77.3 keV. The splitting has the sign of eQVzz, for the ground level's tabulated quadrupole moment Q of +547 mb (Stone, IAEA, INDC(NDS)-0833, 2021). A site's number counts its element's sites in the structure's order.", "At Au1 the isomer shift comes out as +5.74 mm/s.", "At Au2 the isomer shift comes out as +6.23 mm/s.", "By Löwdin's projections in the DFT code, Au1's d orbitals hold 9.80 electrons, and dxy + dx²−y² − (dxz + dyz)/2 − dz² is +0.01, with z along the axis of Vzz; Au2's d orbitals hold 9.81 electrons, and dxy + dx²−y² − (dxz + dyz)/2 − dz² is 0.00, with z along the axis of Vzz. These counts move charge from anions to cations, so they compare only between sites with like neighbours, and to about 0.03 electron. A positive imbalance makes Vzz more positive, but uneven p orbitals, which aren't counted, often outweigh it.", "The isomer shift is against a source in Pt, from the density at the nucleus by a straight line that is fitted to the measured shifts of 12 sites. It misses those by nearly a fifth of their range, so the shift isn't given as a value."]}, "run_times": {"this_property": ["r²SCAN single point with electric field gradients (10 atoms, 1,620 k-points): 2.0 min on 4 vCPUs (Intel Xeon).", "r²SCAN single point with electric field gradients on a coarser k-mesh as a check (10 atoms, 768 k-points): 50 s on 4 vCPUs (Intel Xeon).", "r²SCAN single point (10 atoms, 384 k-points): 40 s on 4 vCPUs (AMD EPYC).", "Together these used 14 vCPU-minutes."]}}